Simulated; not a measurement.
{"formula": "C4H8ClN", "space_group": "P2_1/c", "property": "relaxed structure and formation energy", "method": {"name": "r²SCAN+rVV10", "program": "dft", "known_error": "On molecular and organic crystals with hydrogen in our tests, none with a Hubbard U, it put 14 formation energies 0.1 eV per atom below their measured enthalpies, and made volumes 5% too small, on average. Its competing phases and elements may have used any of our builds. Put on one zero, their energies agreed within 0.13 meV per atom in nine of ten, but about one magnetic run in fifty ended in another state."}, "notes": ["The hull is built from a list of measured and predicted phases of these elements, in the same method. Most of those were relaxed by a learned potential and then loosely by DFT, which in a few left the potential's cell as it was.", "The formation energy leaves out zero-point energy, which matters with so much hydrogen, and in our tests those of compounds rich in N–H bonds lay 0.06 to 0.19 eV per atom below their measured enthalpies.", "The cohesive energy is relative to free atoms, and not to free molecules.", "An organic compound can lie far above the hull and still keep, since its bonds change only over high barriers.", "The groups are judged by their atoms' distances, and leave out bonds to metals.", "A label such as C1 counts that element's sites, in the structure's order.", "The formation energy is relative to graphite, H₂ molecules, N₂ molecules and Cl₂ molecules.", "Our list of phases has no other structure of this formula, so none was compared.", "In a crystal of molecules, the gap in r²SCAN+rVV10 was typically 35 to 45% narrower than by G₀W₀ in our tests."], "structure": {"cell": {"a": 10.344, "b": 5.559, "c": 11.824, "beta": 123.28}, "sites": [["C", "4e", 0.0587, 0.1374, 0.1596], ["C", "4e", 0.102, 0.6212, 0.3831], ["C", "4e", 0.1901, 0.1622, 0.191], ["C", "4e", 0.196, 0.6763, 0.982], ["H", "4e", 0.1122, 0.6304, 0.2956], ["H", "4e", 0.1506, 0.0524, 0.9322], ["H", "4e", 0.1555, 0.5014, 0.9332], ["H", "4e", 0.1889, 0.6826, 0.0705], ["H", "4e", 0.305, 0.1824, 0.2141], ["H", "4e", 0.3777, 0.7147, 0.9509], ["H", "4e", 0.4103, 0.6479, 0.5883], ["H", "4e", 0.4213, 0.5489, 0.0865], ["N", "4e", 0.3608, 0.6993, 0.0296], ["Cl", "4e", 0.4826, 0.7029, 0.3441]], "relaxed_in": "r²SCAN+rVV10", "before_relaxation": {"source": "a measured one from the Crystallography Open Database", "space_group": "P2_1/c", "cell": {"a": 10.158, "b": 5.706, "c": 12.062, "beta": 119.44}, "sites": [["C", "4e", 0.04, 0.1445, 0.1529], ["C", "4e", 0.1232, 0.618, 0.3981], ["C", "4e", 0.1698, 0.172, 0.1901], ["C", "4e", 0.2082, 0.6907, 0.9938], ["H", "4e", 0.1462, 0.626, 0.3288], ["H", "4e", 0.1548, 0.024, 0.9365], ["H", "4e", 0.1821, 0.546, 0.9534], ["H", "4e", 0.1893, 0.697, 0.0665], ["H", "4e", 0.277, 0.195, 0.222], ["H", "4e", 0.3932, 0.734, 0.9882], ["H", "4e", 0.4061, 0.654, 0.5957], ["H", "4e", 0.4231, 0.608, 0.097], ["N", "4e", 0.3733, 0.7209, 0.0482], ["Cl", "4e", 0.4828, 0.7246, 0.3475]]}}, "values": {"formation_energy_eV_per_atom": -0.144, "energy_above_hull_meV_per_atom": 250, "cohesive_energy_eV_per_atom": 4.12, "band_gap_eV": 5.84, "gap_is_direct": false, "least_direct_gap_eV": 5.87, "density_g_per_cm3": 1.23, "volume_Å3_per_atom": 10.15, "magnetic_order": "none", "covalent_groups_of_non_metals_per_formula_unit": {"C4H8N": 1}, "dimensions_of_bonding": 0, "is_polar": false, "nearest_neighbours_Å": {"H–N": 1.04, "C–H": 1.07, "C–C": 1.2, "H–Cl": 2.11}, "neighbours": {"C1": "2 C at 1.20 and 1.45 Å (176° apart)", "C2": "2 H at 1.10 Å (107° apart) and 2 C at 1.45 and 1.53 Å (C–C–C 110°)", "C3": "1 H at 1.07 Å and 1 C at 1.20 Å", "C4": "2 H at 1.09 Å (109° apart), 1 N at 1.48 Å and 1 C at 1.53 Å (N–C–C 110°)", "H1, H2, H3, H4 and H5": "1 C at 1.07 to 1.10 Å", "H6, H7 and H8": "1 N at 1.04 Å, facing 1 Cl at 2.11 to 2.17 Å (N–H···Cl 161 to 166°)", "N": "3 H at 1.04 Å and 1 C at 1.48 Å", "Cl": "3 H (1 at 2.11, 1 at 2.12 and 1 at 2.17 Å)"}, "lowest_mixture_of_other_formulas": [{"formula": "NH4Cl", "space_group": "P-43m", "share_of_atoms": 0.429, "formation_energy_eV_per_atom": -0.706, "structure_is_from": "the Materials Project"}, {"formula": "CH4", "space_group": "I-43m", "share_of_atoms": 0.357, "formation_energy_eV_per_atom": -0.258, "structure_is_from": "the Materials Project"}, {"formula": "C", "share_of_atoms": 0.214}], "energy_above_that_mixture_meV_per_atom": 250}, "measured": ["Measured at 150 K: a = 10.158 Å, b = 5.706 Å, c = 12.062 Å and β = 119.44° (Galindo et al., Organic & Biomolecular Chemistry, 2010; COD 7151642). The relaxed volume is 6.6% smaller. In the measured cell, the relaxed fractional coordinates put every atom but H within 0.24 Å of its measured place, and every H within 0.42 Å. A measured place of H is often rough, above all where it was found with X-rays, which hardly see H and put it too near the atom that it is bonded to. One C atom's nearest C in the measured crystal lies at 1.18 Å, and in the relaxed one those two lie 1.20 Å apart. Either the calculation or the measurement may be at fault, since published coordinates are often much less sure than the cell.", "Measured: volume 10.87 Å³/atom (150 K, diffraction)."], "notes_on_the_results": {"notes": ["DFT reaches this structure both by itself and after a learned potential has taken the relaxation's first steps. No distortion of lower symmetry was looked for, except any that an order of spins or orbitals brings, so the crystal may be unstable against one.", "Its volume ends 7% smaller than in the measured structure from which it began. The calculation leaves out thermal and zero-point expansion.", "The strongest bonds, judged by their lengths, form separate C₄H₈N groups and single Cl atoms, and the shortest contact between those is H–Cl at 2.11 Å. Between atoms other than H it is N–Cl at 3.12 Å.", "The relaxed crystal is itself among the listed phases, and the Materials Project or the COD lists a sample in its space group.", "No moments survive from a start with parallel spins.", "The band gap is indirect, from the zone-boundary point k = (0.5, 0, 0) to a point near k = (0.51, 0.37, −0.28). The least direct gap lies at a point near k = (0.5, 0.18, 0). Here k is in the reciprocal axes of the conventional cell."]}, "run_times": {"relaxation_and_ground_state": ["The learned potential PET-MAD, first guess at the structure, which DFT may not use (56 atoms): 29 s on 4 vCPUs (AMD EPYC).", "r²SCAN+rVV10 single point, 2 runs (56 atoms, 16 k-points, spin-polarised): 11 to 12 s each on 16 vCPUs (AMD EPYC).", "r²SCAN+rVV10 relaxation, 5 runs (56 atoms): from 7 s (16 k-points, 2 steps) to 33 s (16 k-points, 16 steps) on 16 vCPUs (AMD EPYC), summing to 81 s.", "r²SCAN+rVV10 single point with band energies, 3 runs (56 atoms, 16 k-points): from 9 s (bands at 8 k-points) to 21 s (bands at 56 k-points) on 16 vCPUs (AMD EPYC), summing to 42 s.", "Together these used 41 vCPU-minutes."]}}